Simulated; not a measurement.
{"formula": "Y6RhSn2", "space_group": "P-62m", "property": "magnetic ground state among collinear orders", "method": {"name": "r²SCAN", "program": "dft", "known_error": "On metals with no moment on V to Ni or in an f shell in our tests, it told rightly whether a magnet has a net moment or is an antiferromagnet in 4 of 7, gave moments to 7 of 18 that have no magnetic order, and made weak magnets' moments several times too large. Its competing phases and elements may have used any of our builds. Put on one zero, their energies agreed within 0.13 meV per atom in nine of ten, but about one magnetic run in fifty ended in another state."}, "notes": ["The moments are spins alone, and a site's is that within a sphere whose radius is about 0.4 of its atom's shortest bond.", "A label such as Y1 counts that element's sites, in the structure's order.", "The values with spin–orbit coupling rest on a further run, with no atom moved and the spins started along c. All the others leave it out.", "The polarisation is averaged over about 0.1 eV.", "r²SCAN can give a metal moments that are too large, or that the real one lacks, and can choose the wrong order."], "caution": "Some of these results are doubtful; see the notes after them.", "values": {"magnetic_order": "ferromagnetic", "kind_of_order_is_decided_in_this_method": true, "net_moment_μB_per_formula_unit": 2.47, "magnetisation_T": 0.12, "site_moments_μB": {"Y1": 0.25, "Y2": 0.11, "Rh": 0.07, "Sn": -0.08}, "spin_polarisation_at_fermi_level_percent": 52, "with_spin_orbit": {"sizes_of_spin_moments_μB": {"Y": {"from": 0.12, "to": 0.26}}, "net_spin_moment_μB_per_formula_unit": 2.65}, "without_it_on_the_same_k_points": {"sizes_of_spin_moments_μB": {"Y": {"from": 0.12, "to": 0.26}}, "net_spin_moment_μB_per_formula_unit": 2.64}, "list_of_orders": [{"order": "parallel spins", "energy_meV_per_magnetic_atom": 0}, {"order": "parallel spins (0.2 μB on only 1/3 of the Y)", "energy_meV_per_magnetic_atom": 22}, {"order": "spins opposed in half of the Y1–Y1 pairs at 4.10 Å and none of the Y2–Y2 pairs at 5.63 Å", "energy_meV_per_magnetic_atom": 36}]}, "structure": {"cell": {"a": 8.385, "c": 4.098}, "sites": [["Y", "3f", 0.4039, 0, 0], ["Y", "3g", 0.7587, 0, 0.5], ["Rh", "1a", 0, 0, 0], ["Sn", "2d", "1/3", "2/3", 0.5]], "relaxed_in": "r²SCAN", "starting_structure": "a calculated one from the Alexandria database"}, "ground_state": {"method": "r²SCAN", "program": "dft", "energy_above_hull_meV_per_atom": 50}, "notes_on_the_results": {"notes": ["By their coarse meshes of k-points, the list's energies can be several meV off.", "This is the lowest state found from eight collinear starts. The list's distances and energies, per magnetic atom, are from rougher runs with fewer k-points, on the structure relaxed from parallel spins. With the two compared states relaxed and with the full k-points, the best other state of short period (spins opposed in none of the Y1–Y1 pairs at 4.10 Å and all of Y2–Y2 at 5.63 Å) lies 36 meV per magnetic atom higher. Most of the moment lies outside the spheres of the atoms that count as magnetic, so these energies aren't couplings between those atoms' spins. An order that turns over less often, as with two layers up and two down, or unevenly, as with one spin in four, lies closer to parallel spins, at +25 meV per magnetic atom with the full k-points, but isn't counted as the best other state. The list leaves out further states, from +45 up. The atoms that count as magnetic here are half of the Y."]}}